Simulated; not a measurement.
{"formula": "MnAuS2", "space_group": "R-3m", "property": "magnetic moments under pressure", "method": {"name": "r²SCAN, from cells of slightly less and more volume with the shape and atoms relaxed, at 0 K", "program": "dft", "known_error": "In our tests of r²SCAN on three strongly magnetic metals, the net moment's fall with pressure was within 12% of the measured one in two of them, but three times too small in YFe₂, and in 29 crystals whose d ln m/d ln V was 1 or more, another meta-GGA found no magnetic order in half, and typically differed by a factor of two in the rest."}, "notes": ["The values leave out spin–orbit coupling.", "The remaining notes are on the crystal's structure and ground state.", "Without a U, r²SCAN can turn an insulating sulfide or selenide with moments into a metal, as r²SCAN did GaV₄S₈ in our tests, though most such metals had no gap in HSE06 either.", "r²SCAN can give a metal moments that are too large, or that the real one lacks, and can choose the wrong order."], "caution": "Some of these results are doubtful; see the notes after them.", "structure": {"cell": {"a": 3.598, "c": 21.5}, "sites": [["Mn", "3a", 0, 0, 0], ["Au", "3b", 0, 0, 0.5], ["S", "6c", 0, 0, 0.3937]], "relaxed_in": "r²SCAN", "starting_structure": "a calculated one from the Alexandria database"}, "values": {"log_moment_slope_with_log_volume": 0.55, "hydrostatic_bulk_modulus_GPa": 58.6}, "ground_state": {"method": "r²SCAN", "program": "dft", "energy_above_hull_meV_per_atom": 12, "magnetic_order": "ferromagnetic", "kind_of_order_is_decided_in_this_method": false}, "notes_on_the_results": {"notes": ["With 2% less and more volume (steps of 0.02 in ln V), and the shape and atoms relaxed, in the same magnetic order, the pressure changes by +1.22 and −1.13 GPa, which is a bulk modulus of 58.6 GPa. Each 1% of volume changes a by 0.50% and c by 0.00%.", "The integral of the spin density's size, which is 1.11 μB per atom, changes by −1.09% when squeezed and by +1.10% when stretched, so d ln m/d ln V is 0.55. The net moment doesn't change.", "Its elastic constants didn't settle whether the structure is mechanically stable, and these results are for it with its symmetry kept.", "The remaining notes are on the crystal's structure and ground state.", "The magnetic order is undecided, since the lowest states are too close to rank with confidence.", "The Mn ions lie on a symmetry axis and, by a rough count from the net moment, may have their d level partly filled, and no run started from a Jahn–Teller distortion that alternates from ion to ion. So r²SCAN could have missed a gap that needs such a distortion, or an order of the orbitals or charges."]}, "run_times": {"this_property": ["r²SCAN relaxation in a fixed cell, 5 runs (4 atoms, 3,136 k-points, spin-polarised): from 12 s (2 steps) to 25 s (3 steps) on 16 vCPUs (AMD EPYC), summing to 88 s."]}}